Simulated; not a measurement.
{"formula": "Bi4CoFe3O12", "space_group": "P1", "property": "refractive index and optical absorption", "method": {"name": "r²SCAN+U by independent particles, moved to HSE06's gap, without excitons, local fields, phonons or spin–orbit coupling", "program": "dft", "known_error": "We have no test on magnets, and in our tests on 54 other crystals with direct gaps over 1.2 eV, it missed the refractive index measured below the gap by 3% on average."}, "notes": ["In a magnet one shift for all transitions is crude, and those within an ion's own shell, which colour many such crystals, are missing. If p, d or f levels of Bi form a band edge, spin–orbit coupling mixes them, which can brighten a weak or forbidden transition, though not one that parity forbids.", "Spin–orbit coupling, which is left out, narrows the band gap by an estimated 0.13 eV, and may move the onsets by as much.", "The onsets share the error of HSE06's gap. In our tests on 44 magnetic insulators of 3d metals, HSE06 missed the measured gap, mostly an edge of absorption, by 0.7 eV on average, and was usually too wide.", "The remaining notes are on the crystal's structure and ground state.", "In our tests on oxides, the gap in r²SCAN with a U missed measured ones by 0.5 eV on average, and was about as often too wide as too narrow.", "With spin–orbit coupling a gap in r²SCAN+U is usually too narrow, so it needn't be nearer the real one than the gap without.", "r²SCAN+U can choose the wrong magnetic order, or give one to a crystal that really has none."], "caution": "The crystal's structure or ground state is in some doubt; see the notes after the results.", "values": {"refractive_index_at_long_wavelengths": 2.33, "electronic_permittivity": 5.41, "refractive_index_at_589_nm": 2.44, "refractive_index_at_589_nm_by_polarisation": {"at 29° from c": 2.37, "at 9° from b": 2.44, "at 32° from a": 2.5}, "birefringence_at_long_wavelengths": 0.103, "birefringence_at_589_nm": 0.126, "abbe_number": 15, "onset_of_direct_absorption_at_1_per_μm_eV": 3.28, "onset_above_band_gap_eV": 0.25, "onset_of_direct_absorption_at_10_per_μm_eV": 3.47, "direct_absorption_at_589_nm_per_μm": 0, "efficiency_of_an_ideal_solar_cell_0.5_μm_thick_by_direct_absorption_percent": 2.1}, "structure": {"cell": {"a": 5.992, "b": 5.309, "c": 9.816, "alpha": 75.17, "beta": 86.23, "gamma": 63.46}, "sites": [["Bi", "1a", 0, 0, 0], ["Bi", "1a", 0.2527, 0.2583, 0.2528], ["Bi", "1a", 0.523, 0.4577, 0.5037], ["Bi", "1a", 0.7637, 0.7062, 0.7566], ["Co", "1a", 0.6628, 0.6189, 0.0914], ["Fe", "1a", 0.173, 0.1101, 0.5898], ["Fe", "1a", 0.4185, 0.3517, 0.8379], ["Fe", "1a", 0.9223, 0.8813, 0.3381], ["O", "1a", 0.1457, 0.469, 0.431], ["O", "1a", 0.1499, 0.9776, 0.4249], ["O", "1a", 0.1139, 0.4327, -0.0834], ["O", "1a", 0.3763, 0.7163, 0.1721], ["O", "1a", 0.406, 0.2023, 0.6751], ["O", "1a", 0.3896, 0.701, 0.6855], ["O", "1a", 0.6206, 1.0342, 0.4208], ["O", "1a", 0.6481, 0.4431, 0.9323], ["O", "1a", 0.652, 0.9401, 0.9292], ["O", "1a", 0.8979, 0.7117, 0.1812], ["O", "1a", 0.9067, 0.2086, 0.175], ["O", "1a", 0.8663, 0.2407, 0.6706]], "relaxed_in": "r²SCAN+U (U = 2.3 eV on Co and 2.5 eV on Fe)", "starting_structure": "a calculated one from the Materials Project"}, "ground_state": {"method": "r²SCAN+U", "program": "dft", "energy_above_hull_meV_per_atom": 18, "magnetic_order": "antiferromagnetic", "kind_of_order_is_decided_in_this_method": false}, "notes_on_the_results": {"notes": ["Every transition is moved up by 1.03 eV, which makes the least direct gap 3.28 eV, as in HSE06. The band gap in HSE06 is 3.03 eV, and without phonons nothing is absorbed between the two. The calculated cell, of 40 atoms, is nearly 8 copies of a smaller one, whose bands it folds together, so the least direct gap here may be an indirect gap of that smaller cell.", "The transition across r²SCAN+U's least direct gap is weak: its Kane energy 2|p|²/m is 0.14 eV, as a mean over polarisations. The first transition at that point whose mean Kane energy is 1 eV or more lies 1.85 eV higher.", "The polarisations' onsets lie close together: their spread, from where one reaches 1 per μm to where all do, is 0.07 eV.", "Up to 10 eV, the mean ε₂, smoothed by 0.1 eV, has peaks of 1.7 at 3.6 eV and 7.9 at 7.9 eV.", "Sunlight (AM1.5G) offers 1.7 mA/cm² above the band gap of 3.03 eV, of which a film 500 nm thick on a mirror, with no reflection at its front, absorbs 0.8 by direct transitions. With only the radiative loss of a perfect absorber with that gap, a film's efficiency would be 2.1%.", "The remaining notes are on the crystal's structure and ground state.", "The crystal's relaxation moved far from the starting structure.", "The ground state's band edges weren't searched for again with spin–orbit coupling, so its gap with that may be too wide."]}, "run_times": {"this_property": ["HSE06 single point with band energies (40 atoms, 16 k-points, bands at 5 k-points, spin-polarised): 5.9 min on 32 vCPUs (Intel Xeon).", "r²SCAN+U single point with independent-particle optics (40 atoms, 84 k-points, 354 bands, k·p interpolation between the k-points, spin-polarised): 11 min on 16 vCPUs (Intel Xeon).", "r²SCAN+U single point with independent-particle optics (40 atoms, 84 k-points, 1 k-point for the optics, 96 empty bands, spin-polarised): 5.5 min on 16 vCPUs (AMD EPYC).", "Together these used 7.6 vCPU-hours."]}}